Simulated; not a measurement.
{"formula": "Ga2S3", "space_group": "Cm", "property": "second-order optical susceptibility", "method": {"name": "r²SCAN perturbation theory to third order, for the electrons at low frequency with the ions held, on the structure from r²SCAN+rVV10", "program": "The DFT code, with our own scripts for the figures over directions", "known_error": "In our tests on 17 crystals with gaps over 1.5 eV in r²SCAN, a main entry was typically 15% from the one measured with infrared light and at worst 3 times it, in NaNO₂, and small entries were far rougher."}, "notes": ["The response has local fields but no excitons, and keeps r²SCAN's own gap, which is about 2.0 eV on its k-mesh, though a mesh can miss the band edges.", "d is half of χ⁽²⁾, in Voigt's notation with x along a, y along b and z normal to both. Symmetry, and Kleinman's at low frequency, gives the entries that aren't listed, and all change sign in the inverted crystal.", "A powder's d is Kurtz and Perry's root mean square over orientations, which ignores phase matching. The largest d is a size, without its sign.", "Miller's ratio is the powder's d over the cube of the mean linear susceptibility.", "The remaining notes are on the crystal's structure and ground state.", "The gap in r²SCAN+rVV10 is typically 20 to 30% too narrow, by our tests."], "caution": "The crystal's structure or ground state is in some doubt; see the notes after the results.", "structure": {"cell": {"a": 15.758, "b": 3.666, "c": 8.907, "beta": 114.42}, "sites": [["Ga", "2a", 0, 0, 0], ["Ga", "2a", 0.0603, 0, 0.418], ["Ga", "2a", 0.296, 0, 0.6751], ["Ga", "2a", 0.6419, 0, 0.8133], ["S", "2a", 0.1999, 0, 0.4146], ["S", "2a", 0.2399, 0, 0.8783], ["S", "2a", 0.5289, 0, 0.5553], ["S", "2a", 0.5967, 0, 0.0264], ["S", "2a", 0.8942, 0, 0.7275], ["S", "2a", 0.9368, 0, 0.1767]], "relaxed_in": "r²SCAN+rVV10", "starting_structure": "a calculated one from the Alexandria database"}, "values": {"powder_d_pm_per_V": 8.15, "largest_d_with_pump_and_harmonic_polarised_alike_pm_per_V": 13.6, "light_polarised_for_that_d": "at θ = 17° from z and φ = 0° from x", "d_pm_per_V": {"d33": -10.1, "d12": 7.79, "d13": -7.41, "d31": 4.68, "d32": 3.62, "d11": 1.18}, "refractive_indices_for_light_polarised": {"at θ = 82° from z and φ = 180° from x": 2.143, "at θ = 8° from z and φ = 0° from x": 2.244, "along b": 2.269}, "miller_ratio_pm_per_V": 0.135}, "ground_state": {"method": "r²SCAN+rVV10", "program": "dft", "energy_above_hull_meV_per_atom": 21, "magnetic_order": "none"}, "notes_on_the_results": {"notes": ["The remaining notes are on the crystal's structure and ground state.", "The crystal lies 21 meV per atom above another structure of this formula, a measured one (COD 8101056) in space group Cc."]}, "run_times": {"this_property": ["r²SCAN DFPT Raman tensors and χ⁽²⁾ with their ground state (10 atoms, 147 k-points, 400-point k-mesh for the density and further k-points of its own for the field's response): 3.2 min on 16 vCPUs (AMD EPYC)."]}}